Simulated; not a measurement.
{"formula": "Sc(NO3)3", "space_group": "P2_1/c", "property": "relaxed structure and formation energy", "method": {"name": "r²SCAN+rVV10", "program": "dft", "known_error": "On layered crystals in our tests, it missed measured formation enthalpies by 0.08 eV per atom and volumes by 1.9% on average. Its competing phases and elements may have used any of our builds. Put on one zero, their energies agreed within 0.13 meV per atom in nine of ten, but about one magnetic run in fifty ended in another state."}, "notes": ["The hull is built from a list of measured and predicted phases of these elements, in the same method. Most of those were relaxed by a learned potential and then loosely by DFT, which in a few left the potential's cell as it was.", "In our tests the cohesive energies of 22 transition metals missed by 0.4 eV per atom on average, and a compound carries its elements' errors in proportion.", "A label such as N1 counts that element's sites, in the structure's order.", "The formation energy is relative to hcp Sc (ferromagnetic in r²SCAN+rVV10, unlike the real metal; the moments lower that metal by about 40 meV per Sc atom), N₂ molecules and O₂ molecules.", "Our list of phases has no other structure of this formula, so none was compared.", "The gap in r²SCAN+rVV10 is typically 20 to 30% too narrow, by our tests."], "values": {"formation_energy_eV_per_atom": -1.002, "energy_above_hull_meV_per_atom": 0, "cohesive_energy_eV_per_atom": 4.41, "band_gap_eV": 3.7, "gap_is_direct": true, "least_direct_gap_eV": 3.7, "density_g_per_cm3": 2.66, "volume_Å3_per_atom": 11.11, "magnetic_order": "none", "dimensions_of_bonding": 2, "is_polar": false, "nearest_neighbours_Å": {"N–O": 1.2, "Sc–O": 2.2}, "neighbours": {"Sc": "9 O at 2.20 to 2.56 Å [1 more O at 3.07 Å]", "N1, N2 and N3": "3 O at 1.20 to 1.30 Å", "O1, O2, O3, O4, O6, O7 and O8": "1 N at 1.23 to 1.26 Å and 1 Sc at 2.20 to 2.35 Å (N–O–Sc 92 to 142°)", "O5": "1 N at 1.30 Å and 2 Sc at 2.23 and 2.56 Å", "O9": "1 N at 1.20 Å"}, "shortest_distances_of_other_pairs_Å": {"Sc–N": 2.64}, "lowest_mixture_of_other_formulas": [{"formula": "Sc(NO2)(NO3)4", "space_group": "C2", "share_of_atoms": 0.923, "formation_energy_eV_per_atom": -0.723, "structure_is_from": "OQMD"}, {"formula": "Sc2O3", "space_group": "Ia-3", "share_of_atoms": 0.077, "formation_energy_eV_per_atom": -3.914, "structure_is_from": "the Materials Project"}], "energy_above_that_mixture_meV_per_atom": -34}, "measured": ["Measured on Sc(NO3)3 (phase not stated): density 2.448 g/cm³."], "structure": {"cell": {"a": 10.813, "b": 5.811, "c": 9.256, "beta": 96.69}, "sites": [["Sc", "4e", 0.2305, 0.1823, 0.2285], ["N", "4e", 0.0126, 0.1127, 0.6737], ["N", "4e", 0.2818, 0.7385, 0.2188], ["N", "4e", 0.3913, 0.2153, 1.0116], ["O", "4e", 0.0562, 0.252, 0.0861], ["O", "4e", 0.0828, 0.0674, 0.7886], ["O", "4e", 0.093, 0.5328, 0.8531], ["O", "4e", 0.2112, 0.6646, 0.6188], ["O", "4e", 0.2743, 0.2385, 0.9643], ["O", "4e", 0.3092, 0.5324, 0.2124], ["O", "4e", 0.3249, 0.6395, 0.8238], ["O", "4e", 0.412, 0.1577, 0.1434], ["O", "4e", 0.4714, 0.2528, 0.4339]], "relaxed_in": "r²SCAN+rVV10", "before_relaxation": {"source": "a guess, made by putting other elements into another crystal's structure, and relaxing or resizing it with learned potentials", "space_group": "P2_1/c", "cell": {"a": 10.959, "b": 5.931, "c": 9.47, "beta": 93.08}, "sites": [["Sc", "4e", 0.2239, 0.1737, 0.2155], ["N", "4e", 0.0127, 0.1206, 0.6725], ["N", "4e", 0.2748, 0.7379, 0.1992], ["N", "4e", 0.3803, 0.2216, 0.9792], ["O", "4e", 0.0571, 0.2456, 0.086], ["O", "4e", 0.0782, 0.0784, 0.7825], ["O", "4e", 0.0894, 0.5378, 0.851], ["O", "4e", 0.202, 0.6646, 0.6104], ["O", "4e", 0.2672, 0.2451, 0.9344], ["O", "4e", 0.2982, 0.5359, 0.1906], ["O", "4e", 0.3225, 0.6414, 0.7952], ["O", "4e", 0.395, 0.1661, 0.1072], ["O", "4e", 0.463, 0.2496, 0.4031]]}}, "notes_on_the_results": {"notes": ["DFT reaches this structure both by itself and after a learned potential has taken the relaxation's first steps. No distortion of lower symmetry was looked for, except any that an order of spins or orbitals brings, so the crystal may be unstable against one.", "Through its 9 O, Sc shares edges with 3 N, and corners with 2 Sc and 3 N. Through its 3 O, each N shares an edge with 1 Sc, and a corner with 1 Sc.", "The strongest bonds, judged by their lengths, form layers, and the shortest contact between those is O–O at 2.80 Å.", "The relaxed crystal is itself among the listed phases, one built by analogy with a form of TmN₃O₉.", "No moments survive from a start with parallel spins.", "The band gap is direct, at the zone-boundary point k = (0.5, 0, 0). The valence bands are as high at a point near k = (0.46, 0.03, 0.21), to within 0.01 eV. Here k is in the reciprocal axes of the conventional cell."]}, "run_times": {"relaxation_and_ground_state": ["The learned potential PET-MAD, first guess at the structure, which DFT may not use (52 atoms): 26 s on 4 vCPUs (AMD EPYC).", "r²SCAN+rVV10 single point, 2 runs (52 atoms, 18 k-points, spin-polarised): 14 to 16 s each on 16 vCPUs (AMD EPYC).", "r²SCAN+rVV10 relaxation, 3 runs (52 atoms): from 22 s (72 k-points, 2 steps) to 32 s (18 k-points, 11 steps) on 16 vCPUs (AMD EPYC), summing to 80 s.", "r²SCAN+rVV10 single point with band energies, 3 runs (52 atoms, 18 k-points): from 11 s (bands at 15 k-points) to 33 s (bands at 68 k-points) on 16 vCPUs (AMD EPYC), summing to 60 s.", "Together these used 47 vCPU-minutes."]}}